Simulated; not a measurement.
{"formula": "TiCuAu4", "space_group": "Pmmm", "property": "orbital make-up of the electronic states", "method": {"name": "r²SCAN, with Löwdin's projections of the states", "program": "our DFT code", "known_error": "In our tests on 61 crystals, our DFT code and VASP agreed within 0.05 eV on a centre and 1 point on a share nine times in ten, but another choice of orbitals often changes a share by 10 to 60% of itself, and typically moves a centre by 0.1 eV, or by 0.3 for an early metal's d and 0.7 for a metal's p."}, "notes": ["Our DFT code projects the states on free atoms' orbitals, made orthogonal by Löwdin's method, and our own script averages over energy, so counts and shares are approximate.", "A shell's centre is the mean energy of the middle 80% of its filled states, over all its element's atoms, and its marks are the means around their 10% and 90% points. Its count includes its share of the bonds, so a formally empty shell has one too.", "Energies are from the Fermi level, and states are counted down to −12 eV, or −17 for Ti 3d. A shell may have gaps between its marks, so its centre is a mean and needn't be a level. Weight in a distant band can pull a mark far out, and the centre too.", "Densities of states are of both spins, and are converged to about 5%, except beside narrow peaks and in dips. Those at the Fermi level are averaged over about 0.1 eV, so beside a steep edge they take in its tail.", "The rest of the states lies in shells that aren't named, such as most elements' outer s, or in no orbital, as between the atoms. Most metals' empty p shells aren't projected on, so their neighbours' counts and shares take in part of that weight.", "These states are calculated without spin–orbit coupling, which would split Au 5d.", "The remaining notes are on the crystal's structure and ground state.", "r²SCAN can give a metal moments that are too large, or that the real one lacks, and can choose the wrong order."], "caution": "The crystal's structure or ground state is in some doubt; see the notes after the results.", "structure": {"cell": {"a": 3.067, "b": 3.608, "c": 8.873}, "sites": [["Ti", "1a", 0, 0, 0], ["Cu", "1h", 0.5, 0.5, 0.5], ["Au", "2q", 0, 0, 0.3443], ["Au", "2t", 0.5, 0.5, 0.1648]], "relaxed_in": "r²SCAN", "starting_structure": "a calculated one from the Open Quantum Materials Database"}, "values": {"filled_shells": {"Ti 3d": {"electrons_per_atom": 2.9, "centre_eV": -2.14, "lower_mark_eV": -6.1, "upper_mark_eV": -0.2}, "Cu 3d": {"electrons_per_atom": 9.8, "centre_eV": -2.32, "lower_mark_eV": -4.1, "upper_mark_eV": -1.6}, "Au 5d": {"electrons_per_atom": 9.7, "centre_eV": -4.81, "lower_mark_eV": -6.5, "upper_mark_eV": -2.8}}, "states_at_the_fermi_level_per_eV_per_atom": 0.51, "mean_states_per_eV_per_atom_in_ranges_from_the_fermi_level": {"−1.5 to 0 eV": 0.45, "−0.3 to 0 eV": 0.52, "0 to 0.3 eV": 0.51, "0 to 1.5 eV": 0.63}, "shares_at_the_fermi_level_percent": {"Ti 3d": 52, "Au 5d": 12, "Cu 3d": 4, "the rest": 31}, "states_at_the_fermi_level_per_eV_per_atom_of_its_element": {"Ti 3d": 1.57, "Cu 3d": 0.14, "Au 5d": 0.095}}, "ground_state": {"method": "r²SCAN", "program": "our DFT code", "energy_above_hull_meV_per_atom": 57, "magnetic_order": "antiferromagnetic", "kind_of_order_is_decided_in_this_method": false}, "notes_on_the_results": {"notes": ["Within 1.5 eV of the Fermi level the density of states, per eV and atom and averaged over about 0.1 eV, is highest (0.88) at +1.30 eV. Within 1.5 eV of the Fermi level it is lowest (0.37) at −1.25 eV.", "The remaining notes are on the crystal's structure and ground state.", "The crystal's relaxation began in space group P4/mmm with 6 atoms in the primitive cell, and didn't keep that symmetry.", "The magnetic order is undecided, since the lowest states are too close to rank with confidence.", "Against the structure on which the magnetic orders were first compared, the lowest one's relaxation strains the crystal by up to 9.4%."]}, "run_times": {"this_property": ["Our DFT code, r²SCAN single point with density of states (24 atoms, 144 k-points, 840-point k-mesh for the density of states, spin-polarised): 3.1 min on 16 vCPUs (AMD EPYC)."]}}